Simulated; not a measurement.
{"formula": "NH4NiPO4·6H2O", "space_group": "Pmn2_1", "property": "Bader charges", "method": {"name": "r²SCAN+U+rVV10 (U = 2.4 eV on Ni), with Bader's analysis of the density", "program": "our DFT code", "known_error": "In our tests on over 100 crystals, our DFT code's and VASP's mean charges of an element differed by 0.01 e in the median, and by about 0.3 e at most, in perchlorates, where our DFT code's match a calculation with all the electrons."}, "notes": ["Sites are numbered by element in the order of the structure's list, and are given only where an element's atoms differ by 0.05 e or more.", "A Bader charge is not an oxidation state: in a salt it's usually smaller, and in an alloy it also counts how the atoms share the space.", "Our own script averages the atoms' charges, and gives any maximum of the density on a bond between two like atoms of a non-metal or metalloid to those atoms.", "The remaining notes are on the crystal's structure and ground state.", "In our tests on oxides of divalent Mn or Ni, the gap in r²SCAN with a U was mostly too narrow, by up to 1.8 eV.", "r²SCAN+U+rVV10 can choose the wrong magnetic order, or give one to a crystal that really has none."], "caution": "The crystal's structure or ground state is in some doubt; see the notes after the results.", "values": {"mean_charges_e": {"N": -1.2, "H": 0.61, "Ni": 1.43, "P": 3.86, "O": -1.39}, "charges_of_unlike_sites_e": {"H1": 0.49, "H2": 0.53, "H3": 0.63, "H4": 0.65, "H5": 0.64, "H6": 0.51, "H7": 0.64, "H8": 0.65, "H9": 0.65, "H10": 0.64, "O1": -1.29, "O2": -1.54, "O3": -1.53, "O4": -1.28, "O5": -1.54, "O6": -1.29, "O7": -1.28}, "mean_basin_volumes_Å3": {"N": 17.2, "H": 1.8, "Ni": 8.9, "P": 2.8, "O": 16.8}}, "structure": {"cell": {"a": 6.886, "b": 6.036, "c": 11.077}, "sites": [["N", "2a", 0, 0.1222, -0.0009], ["H", "2a", 0, 0.1415, 0.091], ["H", "2a", 0, 0.2731, 0.953], ["H", "2a", 0, 0.6825, 0.3942], ["H", "2a", 0, 0.7843, 0.5272], ["H", "4b", 0.1176, 0.5075, 0.2417], ["H", "4b", 0.1209, 0.0285, 0.9784], ["H", "4b", 0.1811, 0.6679, 0.9314], ["H", "4b", 0.1821, 0.8764, 0.7163], ["H", "4b", 0.1988, 0.2929, 0.5527], ["H", "4b", 0.2438, 0.8759, 0.23], ["Ni", "2a", 0, 0.1328, 0.3597], ["P", "2a", 0, 0.5002, 0.7325], ["O", "2a", 0, 0.4526, 0.2852], ["O", "2a", 0, 0.5203, 0.8714], ["O", "2a", 0, 0.7342, 0.6757], ["O", "2a", 0, 0.821, 0.4399], ["O", "4b", 0.1842, 0.3769, 0.6906], ["O", "4b", 0.2016, 0.0319, 0.2368], ["O", "4b", 0.2234, 0.231, 0.4705]], "relaxed_in": "r²SCAN+U+rVV10 (U = 2.4 eV on Ni)", "starting_structure": "a calculated one from the Materials Project"}, "ground_state": {"method": "r²SCAN+U+rVV10", "program": "our DFT code", "energy_above_hull_meV_per_atom": 0, "magnetic_order": "ferromagnetic", "kind_of_order_is_decided_in_this_method": false}, "notes_on_the_results": {"notes": ["The remaining notes are on the crystal's structure and ground state.", "The magnetic order is undecided, since the lowest states are too close to rank with confidence."]}, "run_times": {"this_property": ["Our DFT code, r²SCAN+U+rVV10 single point with Bader charges (58 atoms, 90 k-points, spin-polarised): 96 s on 16 vCPUs (AMD EPYC)."]}}